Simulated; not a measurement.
{"formula": "MgTi2In4", "space_group": "I4/mmm", "property": "electric field gradients and quadrupole couplings", "method": {"name": "r²SCAN", "program": "dft", "known_error": "In our tests on 74 crystals, none a known magnet or with a U, 83 quadrupole couplings lay typically 10% from the measured ones, but small ones can be far off, and in four salts with nearly degenerate d orbitals Fe's Mössbauer splittings were mostly 1.6 to 3 times too large."}, "notes": ["The gradients are for atoms at rest. Vzz is the tensor's principal value of largest size. A coupling is the size of eQVzz/h, for the isotope's tabulated quadrupole moment Q (Stone, IAEA, INDC(NDS)-0833, 2021).", "Spin–orbit coupling is left out, which can move the gradients at and beside In. In our tests it moved some heavy elements' by next to nothing, and Bi's in Bi₂Se₃ by over half.", "The gradients are those of the magnetic state, whose order, uneven filling of the orbitals or slight distortion can give a site a gradient or an asymmetry that the structure's symmetry forbids. Where it makes a site's atoms differ, the largest is given. An NQR line leaves out the hyperfine field of that order, which would split it.", "The remaining notes are on the crystal's structure and ground state.", "r²SCAN can give a metal moments that are too large, or that the real one lacks, and can choose the wrong order."], "caution": "Some of these results are doubtful; see the notes after them.", "values": {"sites": {"Mg": {"Vzz_1e21_V_per_m2": 0.85, "asymmetry": 0.0, "isotope": "25Mg", "quadrupole_coupling_size_MHz": 4.09, "highest_NQR_line_MHz": 1.23}, "Ti": {"Vzz_1e21_V_per_m2": -2.89, "asymmetry": 0.31, "isotope": "49Ti", "quadrupole_coupling_size_MHz": 17.3, "highest_NQR_line_MHz": 3.67}, "In": {"Vzz_1e21_V_per_m2": -18.0, "asymmetry": 0.99, "isotope": "115In", "quadrupole_coupling_size_MHz": 336, "highest_NQR_line_MHz": 51.3}}}, "structure": {"cell": {"a": 7.12, "c": 6.114}, "sites": [["Mg", "2a", 0, 0, 0], ["Ti", "4c", 0, 0.5, 0], ["In", "8f", 0.25, 0.25, 0.25]], "relaxed_in": "r²SCAN", "starting_structure": "a calculated one from the Alexandria database"}, "ground_state": {"method": "r²SCAN", "program": "dft", "energy_above_hull_meV_per_atom": 83, "magnetic_order": "antiferromagnetic"}, "notes_on_the_results": {"notes": ["By Löwdin's projections, In's p orbital along the axis of Vzz holds 0.96 electrons, and the two across it 0.75 each on average. These counts move charge from anions to cations, so they compare only between sites with like neighbours, and to about 0.03 electron. In our tests such counts followed large changes of a gradient, but not always those of about 10%.", "At Mg and Ti, a coarser mesh of k-points may change the gradient by up to a quarter, or by 0.04 × 10²¹ V/m² where it is small.", "Where the asymmetry is near 1, Vzz's sign and axis say little."]}, "run_times": {"this_property": ["r²SCAN single point with electric field gradients, 2 runs (14 atoms, spin-polarised): 30 s (288 k-points) and 56 s (600 k-points) on 16 vCPUs.", "r²SCAN single point (14 atoms, 288 k-points, spin-polarised): 36 s on 16 vCPUs (AMD EPYC).", "Together these used 33 vCPU-minutes."]}}